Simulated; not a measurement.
{"formula": "NdCoAl4", "space_group": "Pmma", "property": "orbital make-up of the electronic states", "method": {"name": "r²SCAN, with Löwdin's projections of the states", "program": "our DFT code", "known_error": "In our tests on 61 crystals, our DFT code and VASP agreed within 0.05 eV on a centre and 1 point on a share nine times in ten, but another choice of orbitals often changes a share by 10 to 60% of itself, and typically moves a centre by 0.1 eV, or by 0.3 for an early metal's d and 0.7 for a metal's p."}, "notes": ["Our DFT code projects the states on free atoms' orbitals, made orthogonal by Löwdin's method, and our own script averages over energy, so counts and shares are approximate.", "A shell's centre is the mean energy of the middle 80% of its filled states, over all its element's atoms, and its marks are the means around their 10% and 90% points. Its count includes its share of the bonds, so a formally empty shell has one too.", "Energies are from the Fermi level, and states are counted down to −12 eV, or −17 for Nd 5d and Al 3p. A shell may have gaps between its marks, so its centre is a mean and needn't be a level. Weight in a distant band can pull a mark far out, and the centre too.", "Densities of states are of both spins, and are converged to about 5%, except beside narrow peaks and in dips. Those at the Fermi level are averaged over about 0.1 eV, so beside a steep edge they take in its tail.", "The rest of the states lies in shells that aren't named, such as most elements' outer s, or in no orbital, as between the atoms. Most metals' empty p shells aren't projected on, so their neighbours' counts and shares take in part of that weight.", "The d shell of Nd is wide enough to take in part of the neighbours' states, so its weight in the filled states and at the Fermi level can be too high.", "The remaining notes are on the crystal's structure and ground state.", "Nd is calculated as trivalent, with its 4f electrons held in the core, so their moment and levels are left out. Its PAW file is pslibrary's, regenerated with an added f projector that was set by agreement with VASP."], "caution": "The crystal's structure or ground state is in some doubt; see the notes after the results.", "structure": {"cell": {"a": 7.644, "b": 4.011, "c": 6.858}, "sites": [["Nd", "2e", 0.25, 0, 0.3849], ["Co", "2e", 0.25, 0, 0.8174], ["Al", "2a", 0, 0, 0], ["Al", "2f", 0.25, 0.5, 0.0413], ["Al", "4j", 0.0712, 0.5, 0.7025]], "relaxed_in": "r²SCAN", "starting_structure": "a calculated one from the Materials Project"}, "values": {"filled_shells": {"Nd 5d": {"electrons_per_atom": 2.4, "centre_eV": -2.67, "lower_mark_eV": -5.8, "upper_mark_eV": -0.8}, "Co 3d": {"electrons_per_atom": 8.1, "centre_eV": -2.19, "lower_mark_eV": -3.6, "upper_mark_eV": -1.1}, "Al 3p": {"electrons_per_atom": 2.1, "centre_eV": -3.71, "lower_mark_eV": -7.8, "upper_mark_eV": -1.2}}, "states_at_the_fermi_level_per_eV_per_atom": 0.25, "mean_states_per_eV_per_atom_in_ranges_from_the_fermi_level": {"−1.5 to 0 eV": 0.45, "−0.3 to 0 eV": 0.14, "0 to 0.3 eV": 0.49, "0 to 1.5 eV": 0.5}, "shares_at_the_fermi_level_percent": {"Nd 5d": 35, "Co 3d": 29, "Al 3p": 26, "the rest": 9}, "states_at_the_fermi_level_per_eV_per_atom_of_its_element": {"Nd 5d": 0.53, "Co 3d": 0.43, "Al 3p": 0.099}}, "ground_state": {"method": "r²SCAN", "program": "our DFT code", "energy_above_hull_meV_per_atom": 0, "magnetic_order_without_4f_moments": "none"}, "notes_on_the_results": {"notes": ["Within 1.5 eV of the Fermi level the density of states, per eV and atom and averaged over about 0.1 eV, is highest (0.92) at −1.45 eV. Within 1.5 eV of the Fermi level it is lowest (0.12) at −0.20 eV.", "The remaining notes are on the crystal's structure and ground state.", "Learned potentials relaxed some other structures of this formula and put them higher, and DFT didn't calculate them, so one may still be lower."]}, "run_times": {"this_property": ["Our DFT code, r²SCAN single point with density of states (12 atoms, 225 k-points, 1,440-point k-mesh for the density of states): 24 s on 16 vCPUs (AMD EPYC)."]}}